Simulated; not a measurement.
{"formula": "Cd2Nb2O7", "space_group": "Fd-3m", "property": "electronic permittivity and Born charges", "method": {"name": "HSE06 perturbation theory, with the ions held, on the structure from r²SCAN", "program": "dft", "known_error": "In our tests of HSE06 on 19 crystals without moments, the electronic permittivity was typically 2% from the measured one, and at worst 35% too low."}, "notes": ["The indices and the reflectance, at normal incidence, hold well below the gap and above the vibrations, and the polarisability is by Clausius and Mossotti's relation.", "Tensors have x along a and y in the plane of a and b, and a Born tensor is that of the atom at its site's listed position, with a row for each direction of the field. An element's sites are numbered in the structure's order.", "The remaining notes are on the crystal's structure and ground state.", "The gap in r²SCAN is typically 20 to 30% too narrow, by our tests."], "caution": "Some of these results are doubtful; see the notes after them.", "values": {"electronic_permittivity": 5.27, "refractive_index": 2.3, "principal_refractive_indices": [2.297, 2.297, 2.297], "birefringence": 0.0, "reflectance_below_the_gap": 0.155, "electronic_polarisability_Å3_per_formula_unit": 19.7, "electronic_permittivity_tensor": [[5.27, 0, 0], [0, 5.27, 0], [0, 0, 5.27]], "born_charges_e": [{"site": "Cd", "mean": 2.57, "tensor": [[2.57, 0.05, 0.05], [0.05, 2.57, 0.05], [0.05, 0.05, 2.57]]}, {"site": "Nb", "mean": 8.39, "tensor": [[8.39, 0.53, 0.53], [0.53, 8.39, 0.53], [0.53, 0.53, 8.39]]}, {"site": "O1", "mean": -2.02}, {"site": "O2", "mean": -3.32, "tensor": [[-2.24, 0, 0], [0, -3.85, -2.36], [0, -2.36, -3.85]]}]}, "structure": {"origin_choice": 2, "cell": {"a": 10.389}, "sites": [["Cd", "16c", 0, 0, 0], ["Nb", "16d", 0.5, 0.5, 0.5], ["O", "8a", 0.125, 0.125, 0.125], ["O", "48f", 0.4317, 0.125, 0.125]], "relaxed_in": "r²SCAN", "starting_structure": "a measured one from the Crystallography Open Database"}, "ground_state": {"method": "r²SCAN", "program": "dft", "energy_above_hull_meV_per_atom": 13, "magnetic_order": "none"}, "notes_on_the_results": {"notes": ["The structure's stability wasn't tested in HSE06. In r²SCAN a vibration at Γ is imaginary, at 104i cm⁻¹."]}, "run_times": {"this_property": ["HSE06 single point (22 atoms, 2×2×2 k-mesh): 10 s on 16 vCPUs (AMD EPYC).", "HSE06 DFPT permittivity and Born charges with their ground state (22 atoms, 2×2×2 k-mesh, further k-points of its own for the field's response): 43 s on 16 vCPUs (AMD EPYC).", "Together these used 14 vCPU-minutes."]}}